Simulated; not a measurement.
{"material": "a (001) superlattice of rock-salt SrO and BaO, with 1 and 1 planes of cations in turn, stress-free", "wanted": "its energy against competing phases", "series": ["a (hkl) superlattice of rock-salt SrO and BaO, with 1 and 1 planes of cations in turn, stress-free: the layers' plane changes", "a (001) superlattice of rock-salt SrO and BaO, stress-free: the number of planes of each changes"], "method": "Plane-wave PAW DFT in VASP 6.6.1 (a patched build, r10), at 0 K and without spin, in a neutral periodic cell, Sr₂Ba₂O₄. It has a cutoff of 600 eV, mostly the GW potentials, a correction for Pulay stress, and 27 k-points, moved a quarter of a step off Γ. The learned potential PET-MAD searched for distortions from 34 shaken starts, and PBEsol relaxed its lowest minimum. Each functional relaxed the atoms and the lattice itself, and went on downhill wherever a vibration at Γ was unstable, alone or with a strain, whose stiffness was taken from the learned potential. So only distortions with this cell's period were tried. Each other phase has its own search and relaxations, in a cell and on a k-mesh of its own. HSE06's energies are for the r²SCAN+rVV10 structures, as PBEsol's on a fine k-mesh plus the hybrid's change from it on a coarse one.", "definitions": "A formula unit is that of the undoped host, SrO, with its share of any added or missing atoms. Energies have no zero-point or thermal part, and no surfaces. A cell's framework is the bonds of the cations on Sr's sites, up to 1.3 times each one's mean length. The cell counts as its phase while it keeps most of the ideal framework's bonds, gains few others, and keeps roughly its shape, so it may be tilted, distorted, or rebuilt around a dopant. Coordinations are Hoppe's effective ones. Other compounds of these elements, which weren't tried, may lie lower.", "known_errors": ["Against measurements, where the first method is judged by marks that were set beforehand.", "Whether (Be,Mg)O films grow as rock salt or as wurtzite, in r²SCAN+rVV10, PBEsol, the LDA and HSE06: it's right in 2, 2, 2 and 2 of 2 (mark 100%). That passes.", "No superlattice has a check against measurements.", "No energy of splitting has a check against measurements.", "In four cases, finer k-meshes moved these energies by up to 1.5 meV per formula unit (6% of that difference), and HSE06's by up to 4 meV (1% of that one).", "The learned potential slightly favours polar forms. Of the first 135 cells that were searched again from another seed, two ended lower, by 1 and 4 meV per formula unit. "], "a_formula_unit_could_split_into": {"rock-salt SrO": 0.5, "rock-salt BaO": 0.5}, "its energy over the compounds into which it could split, in meV per formula unit": {"r²SCAN+rVV10": 106.5, "PBEsol": 90.6, "LDA": 99.8, "HSE06": 96.8, "methods_agree_on_the_sign": "yes"}, "each_phase_in_r²SCAN+rVV10": {"rock-salt": {"space_group": "P4/mmm", "a_b_c_A": [5.353, 5.353, 5.349], "volume_per_formula_unit_A3": 38.32, "mean_bond_A_and_coordination": {"Sr": [2.676, 6.0], "Ba": [2.676, 6.0]}, "framework's_bonds": {"ideal": 24, "lost": 0, "new": 0}, "largest_shift_from_an_ideal_site_A": 0.0, "HSE06_gap_eV": 3.58}, "rock-salt SrO": {"space_group": "Fm-3m", "a_b_c_A": [5.142, 5.142, 5.142], "volume_per_formula_unit_A3": 33.99, "mean_bond_A_and_coordination": {"Sr": [2.571, 6.0]}, "framework's_bonds": {"ideal": 48, "lost": 0, "new": 0}, "largest_shift_from_an_ideal_site_A": 0.0, "HSE06_gap_eV": 4.81}, "rock-salt BaO": {"space_group": "Fm-3m", "a_b_c_A": [5.521, 5.521, 5.521], "volume_per_formula_unit_A3": 42.08, "mean_bond_A_and_coordination": {"Ba": [2.761, 6.0]}, "framework's_bonds": {"ideal": 48, "lost": 0, "new": 0}, "largest_shift_from_an_ideal_site_A": 0.0, "HSE06_gap_eV": 3.31}}, "run_times": ["a search with the learned potential PET-MAD, 3 runs (8 to 16 atoms): 24 to 47 s each on 16 vCPUs (AMD EPYC, Intel Xeon).", "PBEsol relaxation in VASP, 7 runs (8 to 16 atoms): 67 to 214 s each on 16 vCPUs (AMD EPYC).", "PBEsol forces on displaced atoms in VASP, 4 runs (8 to 16 atoms): 196 to 486 s each on 16 vCPUs (AMD EPYC).", "r²SCAN+rVV10 relaxation in VASP, 3 runs (8 to 16 atoms): 667 to 1,218 s each on 16 vCPUs (AMD EPYC, Intel Xeon).", "PBEsol permittivity and Born charges by perturbation theory in VASP, 4 runs (8 to 16 atoms): 163 to 1,070 s each on 16 vCPUs (AMD EPYC, Intel Xeon).", "r²SCAN+rVV10 forces on displaced atoms in VASP, 5 runs (8 to 16 atoms): 334 to 1,448 s each on 16 vCPUs (AMD EPYC).", "r²SCAN+rVV10 relaxation under constant forces in VASP (8 atoms): 528 s on 16 vCPUs (AMD EPYC).", "r²SCAN+rVV10 levels on a fine mesh in VASP (8 atoms): 364 s on 16 vCPUs (AMD EPYC).", "PBEsol relaxation under constant forces in VASP, 2 runs (8 atoms): 52 to 91 s each on 16 vCPUs (AMD EPYC).", "PBEsol levels on a fine mesh in VASP, 4 runs (8 to 16 atoms): 141 to 221 s each on 16 vCPUs (AMD EPYC, Intel Xeon).", "LDA relaxation in VASP, 3 runs (8 to 16 atoms): 87 to 299 s each on 16 vCPUs (AMD EPYC).", "LDA forces on displaced atoms in VASP, 3 runs (8 to 16 atoms): 116 to 439 s each on 16 vCPUs (AMD EPYC, Intel Xeon).", "LDA permittivity and Born charges by perturbation theory in VASP (8 atoms): 170 s on 16 vCPUs (Intel Xeon).", "LDA relaxation under constant forces in VASP, 2 runs (8 atoms): 55 to 68 s each on 16 vCPUs (AMD EPYC).", "LDA levels on a fine mesh in VASP (8 atoms): 105 s on 16 vCPUs (Intel Xeon).", "HSE06 single point in VASP, 3 runs (8 to 16 atoms): 338 to 446 s each on 32 vCPUs (AMD EPYC, Intel Xeon).", "dielectric-dependent hybrid single point in VASP (8 atoms): 253 s on 32 vCPUs (Intel Xeon)."]}